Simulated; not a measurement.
{"formula": "Co2MnGa0.25Sb0.75", "space_group": "Fm-3m", "property": "random alloy", "of": {"alloy": "Co2MnGa1-xSbx", "x": 0.75}, "method": {"name": "r²SCAN on a special quasirandom cell of 64 atoms, at 0 K and without the entropy of mixing", "program": "The DFT code, and icet 4.0 for the arrangement", "known_error": "We have no test on such alloys, and in our tests on eight alloys of two metals, the mixing energy missed the measured or fitted one by 17 meV per atom on average, and by 48 in Cu–Au."}, "notes": ["In our tests on metals, r²SCAN made strong magnets' moments 14% too large on average, and gave moments to many that have no magnetic order, which can also shift a mixing energy.", "The cell holds only 4 Ga atoms, so it is a rough stand-in for a random alloy.", "The distances are means over each shared site's 8 nearest atoms.", "r²SCAN puts the magnetic metals Cr, Fe and Co too low in energy beside many of their compounds, so one that has been made can seem unstable, most of all where that element is among its competing phases. In our tests, the formation energies of CoSb, Co₂P, Zr₂Co, HfCo₂, FeGe, FeSi and Cr₃Si lay about 0.1 to 0.2 eV per atom above measured ones, but those of Pt's alloys with Cr or Fe (CrPt₃, FePt, FePt₃ and Fe₃Pt) lay about as far below."], "structure": {"cell": {"a": 5.897}, "sites": [["Co", "8c", 0.25, 0.25, 0.25], ["Mn", "4a", 0, 0, 0], [{"Ga": 0.25, "Sb": 0.75}, "4b", 0.5, 0.5, 0.5]], "relaxed_in": "r²SCAN", "starting_structure": "one between the relaxed Co2MnGa and Co2MnSb, both begun in the structure of Co2MnGa, which is a calculated one from the Materials Project"}, "values": {"mixing_energy_meV_per_atom": -9.9, "interaction_parameter_eV_per_shared_site": -0.211, "formation_energy_eV_per_atom": -0.189, "net_spin_moment_μB_per_atom": 1.38, "mean_sizes_of_spin_moments_in_atomic_spheres_μB": {"Co": 1.16, "Mn": 3.42, "Ga": 0.07}, "density_g_per_cm3": 9.12, "volume_Å3_per_atom": 12.81, "volume_above_vegards_law_percent": -0.1, "mean_nearest_neighbour_distances_Å": {"Co–Ga": 2.53, "Co–Sb": 2.56}}, "ground_state": {"method": "r²SCAN", "program": "dft", "energy_above_hull_meV_per_atom": 0}, "notes_on_the_results": {"notes": ["Among measured and predicted phases the hull is of Co2MnSb (Fm-3m) and Mn2Co4GaSb (P4/mmm), and lies 5 meV per atom below the end members in this structure, from which the mixing energy is taken. The alloy lies below that hull.", "The mixing energy takes the end members on the cell's own k-points, and would be −9.4 meV per atom with them on their usual meshes. In our tests on small cells of metals, the k-points left errors of up to 4 meV per atom in the mixing energy.", "The cell's spins were started in the ferromagnetic order that was found for Co2MnSb, but any on Ga as they lie in Co2MnGa. No other start was tried, so a lower state may exist, and a real alloy's spins may be disordered. The mixing energy is taken from each end member's own lowest state, which for Co2MnGa is ferromagnetic.", "The structure is the supercell's average, in Co2MnGa's symmetry, and the atoms lie up to 0.08 Å from its sites. A learned potential took the relaxation's first steps, and DFT finished it.", "The formation energy is relative to ferromagnetic fcc Co (lower in r²SCAN than its usual form), antiferromagnetic δ-Mn (lower in r²SCAN than its usual form), rhombohedral Sb and α-Ga."]}, "run_times": {"this_property": ["r²SCAN single point, 10 runs: from 3 s (4 atoms, 6×6×6 k-mesh, spin-polarised) to 5.2 min (16 atoms, 1,728 k-points, spin-polarised) on 4 vCPUs, summing to 7.9 min.", "r²SCAN relaxation, 7 runs (spin-polarised): from 9 s (4 atoms, 9×9×9 k-mesh, 5 steps) to 44 s (16 atoms, 210 k-points, 7 steps) on 4 vCPUs, summing to 2.9 min.", "r²SCAN relaxation, 2 runs (spin-polarised, 4 steps): 6 s (4 atoms, 17×17×17 k-mesh) and 14 s (8 atoms, 3,456 k-points) on 16 vCPUs (AMD EPYC).", "r²SCAN relaxation (8 atoms, 3,456 k-points, spin-polarised, 4 steps): 4 s on one H100 GPU.", "r²SCAN single point, 3 runs (spin-polarised, light settings): from 18 s (4 atoms, 1,024 k-points) to 2.1 min (8 atoms, 512 k-points) on 4 vCPUs, summing to 3.4 min.", "r²SCAN single point with band energies (4 atoms, 6,912 k-points, bands at 145 k-points, spin-polarised): 27 s on 4 vCPUs (Intel Xeon Platinum 8375C).", "The learned potential PET-OMat, first guess at the structure, which DFT may not use (4 atoms): 10 s on 4 vCPUs (AMD EPYC).", "r²SCAN single point, 12 runs (spin-polarised): from 6 s (4 atoms, 6×6×6 k-mesh) to 21 s (8 atoms, 864 k-points) on 4 vCPUs (AMD EPYC), summing to 2.1 min.", "r²SCAN single point, 2 runs (spin-polarised): 12 s (16 atoms, 256 k-points, light settings) and 12 min (64 atoms, 5×5×5 k-mesh) on 16 vCPUs (AMD EPYC).", "r²SCAN relaxation (4 atoms, 9×9×9 k-mesh, spin-polarised, 4 steps): 11 s on 4 vCPUs (AMD EPYC).", "r²SCAN relaxation, 4 runs (spin-polarised): from 10 s (4 atoms, 16×16×16 k-mesh, 4 steps) to 11 min (64 atoms, 4×4×4 k-mesh, 5 steps) on 16 vCPUs (AMD EPYC), summing to 12 min.", "r²SCAN single point with band energies, 3 runs (4 atoms, 16×16×16 k-mesh, spin-polarised): from 12 s (bands at 8 k-points) to 14 s (bands at 145 k-points) on 4 vCPUs (AMD EPYC), summing to 39 s.", "The learned potential PET-OMat, relaxations of the shaken end members, with the choice of their supercell (64 atoms): 13 s on 4 vCPUs (Intel Xeon).", "icet and the learned potential PET-OMat, search for a special quasirandom structure, and its relaxation to start DFT from (64 atoms): 16 s on 4 vCPUs (Intel Xeon).", "Together these used 7.7 vCPU-hours and 4 s of an H100.", "Its runs, timed or not, include those on its pure end members."]}}